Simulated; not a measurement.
{"formula": "FeCrIrO6", "space_group": "P-31c", "property": "band gap", "method": {"name": "HSE06, without phonons or spin–orbit coupling", "program": "dft", "known_error": "In our tests on 44 magnetic insulators of 3d metals, HSE06 missed the measured gap, mostly an edge of absorption, by 0.7 eV on average, and was usually too wide."}, "notes": ["The least direct gap is taken within one spin.", "HSE06's band edges were sought on its k-mesh, at points where the ground state's bands lie at or near their edges, and where its own levels pointed to a narrower gap. So a place that symmetry doesn't fix is usually taken from those bands, and is only rough.", "HSE06 with spin–orbit coupling isn't set up here for magnets.", "Spin–orbit coupling, which is left out, may change this gap.", "An atomic sphere holds only a third to three quarters of a 4d or 5d ion's spin.", "Coordinates of k are in the reciprocal axes of the conventional cell.", "The remaining notes are on the crystal's structure and ground state.", "The magnetic orders were compared without spin–orbit coupling, which is strong on Ir, and can change which is lowest.", "r²SCAN+U can choose the wrong magnetic order, or give one to a crystal that really has none."], "caution": "Some of these results are doubtful; see the notes after them.", "values": {"band_gap_eV": 0.52, "gap_type": "indirect", "valence_top_at": "near k = (0.57, −0.27, 0.45)", "conduction_bottom_at": "near k = (0.33, 0.33, 0.17)", "least_direct_gap_eV": 0.69, "least_direct_gap_at": "near k = (0.31, 0.3, 0.45)", "band_gap_with_spin_orbit_eV": null, "sizes_of_the_largest_moments_within_atomic_spheres_μB": {"Fe": 4.06, "Cr": 2.33, "Ir": 1.06, "O": 0.1}}, "structure": {"cell": {"a": 4.92, "c": 8.798}, "sites": [["Fe", "2b", 0, 0, 0], ["Cr", "2c", "1/3", "2/3", 0.25], ["Ir", "2d", "2/3", "1/3", 0.25], ["O", "12i", 0.0012, 0.3429, 0.6285]], "relaxed_in": "r²SCAN+U (U = 2.5 eV on Fe and 1 eV on Cr)", "starting_structure": "a calculated one from the Alexandria database"}, "ground_state": {"method": "r²SCAN+U", "program": "dft", "energy_above_hull_meV_per_atom": 90, "band_gap_eV": 0.0, "band_gap_with_spin_orbit_eV": 0.0, "magnetic_order": "ferrimagnetic"}, "notes_on_the_results": {"notes": ["Both edges belong to the majority spin.", "HSE06 can hold up moments and open a false gap in a compound of a 4d or 5d metal that is really a metal, as many ruthenates and molybdates are.", "The structure was relaxed as a metal's, since r²SCAN+U leaves it no gap.", "The remaining notes are on the crystal's structure and ground state.", "The Cr ions lie on a symmetry axis and, by a rough count from the net moment, may have their d level partly filled, and no run started from a Jahn–Teller distortion that alternates from ion to ion. So r²SCAN+U could have missed a gap that needs such a distortion, or an order of the orbitals or charges.", "The crystal comes out as a metal with its U, which suits insulators: a U favours moments, and an order of charges or orbitals that would open a gap can be missed.", "Spin–orbit coupling takes the ground state's density of states at the Fermi level from 0.11 to 0.16 per eV per atom."]}, "run_times": {"this_property": ["HSE06 single point with band energies, 5 runs (18 atoms, 75 k-points, spin-polarised): from 67 s (bands at 10 k-points) to 1.9 min (bands at 19 k-points) on 16 vCPUs (AMD EPYC), summing to 7.1 min.", "PBEsol+U single point, 7 runs (18 atoms, 18 k-points, spin-polarised): 7 to 14 s each on 4 vCPUs (AMD EPYC), summing to 73 s.", "PBEsol+U search for the lowest filling of the orbitals (18 atoms, 18 k-points, spin-polarised, light settings): 7 s on 4 vCPUs (AMD EPYC).", "Together these used 2.0 vCPU-hours."]}}